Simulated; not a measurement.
{"formula": "CsLa(CO3)2", "space_group": "C2/c", "property": "orbital make-up of the electronic states", "method": {"name": "r²SCAN, with Löwdin's projections of the states", "program": "our DFT code", "known_error": "In our tests on 61 crystals, our DFT code and VASP agreed within 0.05 eV on a centre and 1 point on a share nine times in ten, but another choice of orbitals often changes a share by 10 to 60% of itself, and typically moves a centre by 0.1 eV, or by 0.3 for an early metal's d and 0.7 for a metal's p."}, "notes": ["Our DFT code projects the states on free atoms' orbitals, made orthogonal by Löwdin's method, and our own script averages over energy, so counts and shares are approximate.", "A shell's centre is the mean energy of the middle 80% of its filled states, over all its element's atoms, and its marks are the means around their 10% and 90% points. Its count includes its share of the bonds, so a formally empty shell has one too.", "What a shell has below the lowest energy that is counted, as in the 2s bands of N, O and F, is left out, so its count can be short.", "Energies are from the valence-band top, and states are counted down to −12 eV, or −17 for Cs 5p. A shell may have gaps between its marks, so its centre is a mean and needn't be a level. Weight in a distant band can pull a mark far out, and the centre too.", "The shares of the highest filled and the lowest empty state are means over any states that are degenerate with them. Those within 0.3 eV can differ, since a flatter band nearby can outweigh that state.", "The rest of the states lies in shells that aren't named, such as most elements' outer s, or in no orbital, as between the atoms. Most metals' empty p shells aren't projected on, so their neighbours' counts and shares take in part of that weight.", "The empty d shell of Cs isn't projected on, so the other atoms' shares take in part of that weight.", "The d shell of La is wide enough to take in part of the neighbours' states, so its weight in the filled states can be too high.", "The f shell of La is empty in the free atom, so its count is mixed in from other states, and its weight in the filled states depends much on the projection.", "r²SCAN puts the empty f levels of La too low, so their share of the lowest empty states can be too high.", "These states are calculated without spin–orbit coupling, which would split Cs 5p.", "The remaining notes are on the crystal's structure and ground state.", "The gap in r²SCAN is typically 20 to 30% too narrow, by our tests."], "caution": "The crystal's structure or ground state is in some doubt; see the notes after the results.", "structure": {"cell": {"a": 9.294, "b": 9.745, "c": 7.517, "beta": 111.71}, "sites": [["Cs", "4e", 0, 0.1088, 0.25], ["La", "4e", 0, 0.604, 0.25], ["C", "8f", 0.2236, 0.3809, 0.2483], ["O", "8f", 0.0896, 0.3838, 0.1069], ["O", "8f", 0.1775, 0.2123, 0.7398], ["O", "8f", 0.2499, 0.0246, 0.6247]], "relaxed_in": "r²SCAN", "starting_structure": "a calculated one from the Alexandria database"}, "values": {"filled_shells": {"Cs 5p": {"electrons_per_atom": 6.0, "centre_eV": -6.13, "lower_mark_eV": -6.8, "upper_mark_eV": -4.9}, "La 5d": {"electrons_per_atom": 1.1, "centre_eV": -3.78, "lower_mark_eV": -7.4, "upper_mark_eV": -0.8}, "La 4f": {"electrons_per_atom": 0.2, "centre_eV": -2.2, "lower_mark_eV": -6.4, "upper_mark_eV": -0.3}, "C 2p": {"electrons_per_atom": 1.4, "centre_eV": -5.75, "lower_mark_eV": -6.7, "upper_mark_eV": -5.0}, "O 2p": {"electrons_per_atom": 4.7, "centre_eV": -2.86, "lower_mark_eV": -6.8, "upper_mark_eV": -0.6}}, "shares_within_0.3_eV_of_the_valence_band_top_percent": {"O 2p": 95, "La 5d": 2, "La 4f": 1, "the rest": 2}, "shares_within_0.3_eV_of_the_conduction_band_bottom_percent": {"La 4f": 80, "La 5d": 8, "C 2p": 7, "O 2p": 3, "the rest": 2}, "shares_of_the_highest_filled_state_percent": {"O 2p": 96, "La 5d": 2, "the rest": 2}, "shares_of_the_lowest_empty_state_percent": {"La 5d": 53, "C 2p": 24, "La 4f": 17, "O 2p": 4, "the rest": 2}}, "ground_state": {"method": "r²SCAN", "program": "our DFT code", "energy_above_hull_meV_per_atom": 7, "magnetic_order": "none"}, "notes_on_the_results": {"notes": ["The highest energy at which Cs 5p holds most of the states is −6.36 eV, with no empty range between that and the next filled states.", "The remaining notes are on the crystal's structure and ground state.", "The crystal lies 7 meV per atom above another structure of this formula, one built by analogy with a form of CsPrC₂O₆, in space group P-1."]}, "run_times": {"this_property": ["Our DFT code, r²SCAN single point with density of states (20 atoms, 4×4×4 k-mesh, 648-point k-mesh for the density of states): 31 s on 16 vCPUs (AMD EPYC)."]}}